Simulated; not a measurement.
{"formula": "CuRuTaO6", "space_group": "P4_2nm", "property": "band gap and magnetic moments under pressure", "method": {"name": "r²SCAN, from cells of slightly less and more volume with the shape and atoms relaxed, at 0 K", "program": "dft", "known_error": "In our tests of r²SCAN on nine mostly stiff crystals without moments, the gap's dE/d ln V was on average 1.0 eV from the measured one and its dE/dP 7 meV per GPa, though a soft crystal's error per GPa can be many times that, and those tests say nothing of a magnet's slopes."}, "notes": ["The slopes leave out spin–orbit coupling, which can change them.", "The remaining notes are on the crystal's structure and ground state.", "r²SCAN binds monovalent Cu in oxides too weakly against divalent Cu and the metal, by about 0.1 eV for each Cu atom in our test against measurement. So it makes Cu₂O unstable against CuO and Cu, though the real one is stable.", "The magnetic orders were compared without spin–orbit coupling, which is strong on Ru, and can change which is lowest.", "r²SCAN can choose the wrong magnetic order, or give one to a crystal that really has none."], "caution": "Some of these results are doubtful; see the notes after them.", "values": {"gap_slope_with_pressure_meV_per_GPa": -24.1, "gap_slope_with_log_volume_eV": 4.45, "least_direct_gap_slope_with_log_volume_eV": 5.38, "log_moment_slope_with_log_volume": 0.52, "hydrostatic_bulk_modulus_GPa": 185}, "structure": {"cell": {"a": 4.665, "c": 8.996}, "sites": [["Cu", "2a", 0, 0, 0], ["Ru", "2a", 0, 0, 0.3338], ["Ta", "2a", 0, 0, 0.6675], ["O", "4c", 0.1909, 0.1909, 0.4984], ["O", "4c", 0.1968, 0.1968, 0.1704], ["O", "4c", 0.2045, 0.2045, 0.8273]], "relaxed_in": "r²SCAN", "starting_structure": "a calculated one from the Alexandria database"}, "ground_state": {"method": "r²SCAN", "program": "dft", "energy_above_hull_meV_per_atom": 42, "band_gap_eV": 0.16, "band_gap_with_spin_orbit_eV": 0.13, "magnetic_order": "antiferromagnetic"}, "notes_on_the_results": {"notes": ["With 1% less and more volume (steps of 0.01 in ln V), and the shape and atoms relaxed, in the same magnetic order, the pressure changes by +1.89 and −1.81 GPa, which is a bulk modulus of 185 GPa. Each 1% of volume changes a by 0.44% and c by 0.12%.", "The r²SCAN gap changes by −47 meV when squeezed and by +42 meV when stretched, so dE/d ln V is 4.45 eV and dE/dP is −24.1 meV per GPa.", "The least direct gap changes by −55 meV when squeezed and by +52 meV when stretched, so its dE/d ln V is 5.38 eV and its dE/dP is −29.1 meV per GPa.", "The integral of the spin density's size, which is 0.40 μB per atom, changes by −0.52% when squeezed and by +0.51% when stretched, so d ln m/d ln V is 0.52.", "Its elastic constants didn't settle whether the structure is mechanically stable, and these results are for it with its symmetry kept.", "The remaining notes are on the crystal's structure and ground state.", "The ground state's band edges weren't searched for again with spin–orbit coupling, so its gap with that may be too wide.", "Without a U, the gap in r²SCAN of a compound with moments on an open d shell can be several times too narrow."]}, "run_times": {"this_property": ["r²SCAN relaxation in a fixed cell, 5 runs (36 atoms, 147 k-points, spin-polarised): from 30 s (1 step) to 71 s (5 steps) on 16 vCPUs (AMD EPYC), summing to 4.5 min.", "r²SCAN single point with band energies, 3 runs (36 atoms, 147 k-points, bands at 43 k-points, spin-polarised): 62 to 68 s each on 16 vCPUs, summing to 3.3 min.", "Together these used 2.1 vCPU-hours."]}}